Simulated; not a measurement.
{"formula": "Sr3Ir2O7", "space_group": "P2/c", "property": "band gap", "method": {"name": "HSE06, without phonons or spin–orbit coupling", "program": "dft", "known_error": "In our one test on a magnet of a 4d or 5d metal HSE06's gap was about 2 eV wider than the measured one, and in 44 magnetic insulators of 3d metals it missed by 0.7 eV on average."}, "notes": ["Whether the gap is direct is judged in the zone of the magnetic cell, which is twice as large as the crystal's primitive cell and folds its bands.", "HSE06 with spin–orbit coupling isn't set up here for magnets.", "Spin–orbit coupling, which is left out, may change this gap.", "An atomic sphere holds only a third to three quarters of a 4d or 5d ion's spin.", "The remaining notes are on the crystal's structure and ground state.", "The magnetic orders were compared without spin–orbit coupling, which is strong on Ir, and can change which is lowest.", "r²SCAN can choose the wrong magnetic order, or give one to a crystal that really has none."], "caution": "Some of these results are doubtful; see the notes after them.", "values": {"band_gap_eV": 1.34, "gap_type": "direct", "least_direct_gap_eV": 1.34, "band_gap_with_spin_orbit_eV": null, "sizes_of_the_largest_moments_within_atomic_spheres_μB": {"Ir": 0.45, "O": 0.1}}, "measured": ["Measured on Sr3Ir2O7 (Ruddlesden-Popper n=2, Ccce): band gap 0.1 eV (single crystal, 10 K, reflectance and ellipsometry).", "Measured on Sr3Ir2O7 (tetragonal Ruddlesden-Popper n=2, Ccce): band gap 0.13 eV (quoted earlier experiment).", "Measured on Sr3Ir2O7 (bilayer Ruddlesden-Popper, Ccce): ordered moment 0.35 μB (single crystal, for Ir, single-crystal neutron diffraction).", "Measured on Sr3Ir2O7 (Ccce): ordered moment 0.36 μB (for Ir).", "Measured on Sr3Ir2O7 (I4/mmm): smallest direct gap 0.3 eV (single crystal, 10 K, optical conductivity from ab-plane reflectivity)."], "structure": {"cell": {"a": 10.825, "b": 5.516, "c": 5.496, "beta": 104.43}, "sites": [["Sr", "2e", 0, 0.2436, 0.25], ["Sr", "4g", 0.3744, 0.251, 0.4415], ["Ir", "4g", 0.1947, 0.2517, 0.8459], ["O", "2e", 0, 0.7717, 0.25], ["O", "4g", 0.1886, 0.4418, 0.5357], ["O", "4g", 0.1975, 0.0587, 0.1551], ["O", "4g", 0.388, 0.2555, 0.9416]], "relaxed_in": "r²SCAN", "starting_structure": "a calculated one from the Materials Project"}, "ground_state": {"method": "r²SCAN", "program": "dft", "energy_above_hull_meV_per_atom": 30, "band_gap_eV": 0.13, "band_gap_with_spin_orbit_eV": 0.0, "magnetic_order": "antiferromagnetic"}, "notes_on_the_results": {"notes": ["HSE06 can hold up moments and open a false gap in a compound of a 4d or 5d metal that is really a metal, as many ruthenates and molybdates are.", "The remaining notes are on the crystal's structure and ground state.", "The crystal's relaxation began in space group Ccce with 24 atoms in the primitive cell, and didn't keep that symmetry.", "Spin–orbit coupling takes the ground state's largest spin moment from 0.35 to 0.12 μB."]}, "run_times": {"this_property": ["HSE06 single point with band energies, 3 runs (48 atoms, 12 k-points, spin-polarised): from 1.9 min (bands at 10 k-points) to 3.2 min (bands at 14 k-points) on 32 vCPUs (AMD EPYC), summing to 7.9 min."]}}